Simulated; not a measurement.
{"formula": "PbHBrF2", "space_group": "P2_1/m", "property": "refractive index and optical absorption", "method": {"name": "r²SCAN with spin–orbit coupling, by independent particles, with the shift that would give HSE06's gap without the coupling, and without excitons, local fields or phonons", "program": "dft", "known_error": "In our tests it missed 15 measured gaps of compounds of Tl, Pb or Bi by 0.4 eV on average, mostly too low, and eight refractive indices were 4% too high."}, "notes": ["Each transition is smeared by 0.1 eV, which limits how well an onset is placed.", "In our tests on five halides of Tl or Pb, HSE06's gap with the coupling was 0.4 to 1.0 eV narrower than the measured one.", "The remaining notes are on the crystal's structure and ground state.", "Without spin–orbit coupling, the gap in r²SCAN of a halide of Tl or Pb is typically about 10% too narrow.", "With spin–orbit coupling a gap in r²SCAN is usually too narrow, so it needn't be nearer the real one than the gap without."], "structure": {"cell": {"a": 5.435, "b": 4.278, "c": 7.426, "beta": 103.85}, "sites": [["Pb", "2e", 0.1455, 0.25, 0.2394], ["H", "2e", 0.3832, 0.25, 0.8816], ["Br", "2e", 0.7262, 0.25, 0.4374], ["F", "2e", 0.1125, 0.25, 0.8886], ["F", "2e", 0.5659, 0.25, 0.8885]], "relaxed_in": "r²SCAN", "starting_structure": "a calculated one from the Alexandria database"}, "values": {"refractive_index_at_long_wavelengths": 2.06, "electronic_permittivity": 4.24, "refractive_index_at_589_nm": 2.14, "refractive_index_at_589_nm_by_polarisation": {"along b": 2.02, "nearly perpendicular to the ab plane": 2.11, "at 6° from a": 2.29}, "birefringence_at_long_wavelengths": 0.222, "birefringence_at_589_nm": 0.275, "abbe_number": 17, "onset_of_direct_absorption_at_1_per_μm_eV": 3.92, "onset_above_band_gap_eV": 0.12, "onset_of_direct_absorption_at_10_per_μm_eV": 4.07, "direct_absorption_at_589_nm_per_μm": 0, "efficiency_of_an_ideal_solar_cell_0.5_μm_thick_by_direct_absorption_percent": 0.1}, "ground_state": {"method": "r²SCAN", "program": "dft", "energy_above_hull_meV_per_atom": 19, "magnetic_order": "none"}, "notes_on_the_results": {"notes": ["Every transition is moved up by 0.62 eV, which without the coupling would make the least direct gap 4.47 eV, as in HSE06. The coupling narrows r²SCAN's least direct gap by 0.57 eV, to 3.28 eV, which the shift makes 3.90 eV. It narrows r²SCAN's band gap by 0.48 eV, and the same change turns the 4.28 eV in HSE06 into 3.80 eV.", "Some polarisation reaches 1 per μm at 3.90 eV, and at 4.05 eV all of them do, a spread of 0.15 eV. The first polarisation lies along a and the last perpendicular to the ab plane, 90° apart.", "Up to 11 eV, the mean ε₂, smoothed by 0.1 eV, has peaks of 3.8 at 4.3 eV, 5.0 at 5.1 eV, 4.4 at 6.2 eV and 6.1 at 7.6 eV.", "Without the coupling, by the same functional and shift, absorption would reach 1 per μm at 4.64 eV, which is 0.36 eV above its band gap of 4.28 eV; the spread between polarisations would be 0.09 eV; the index at 589 nm would be 2.07; the Abbe number would be 22.2; a film's efficiency would be 0.0%."]}, "run_times": {"this_property": ["r²SCAN single point, 2 runs (10 atoms): 5 s (60 k-points) and 16 s (240 k-points) on 4 vCPUs (Intel Xeon).", "HSE06 single point with band energies (10 atoms, 36 k-points, bands at 6 k-points): 12 s on 16 vCPUs (Intel Xeon).", "r²SCAN+SOC single point with band energies (10 atoms, 60 k-points, with a search for the band edges over many further k-points): 10 s on 16 vCPUs (Intel Xeon).", "r²SCAN+SOC single point with independent-particle optics (10 atoms, 120 k-points, 3,240-point k-mesh for the optics, 142 bands): 8.0 min on 16 vCPUs (Intel Xeon).", "r²SCAN single point with independent-particle optics (10 atoms, 120 k-points, 3,240-point k-mesh for the optics, 71 bands): 41 s on 16 vCPUs (Intel Xeon).", "r²SCAN single point with independent-particle optics (10 atoms, 96 k-points, 48-point k-mesh for the optics, 71 bands, k·p interpolation between the k-points): 40 s on 4 vCPUs (Intel Xeon).", "Together these used 2.5 vCPU-hours."]}}